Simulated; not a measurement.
{"step": "Al(CH3)3* → Al(CH3)2* + CH3*", "covered_by": "(Cp)*, 7 in the cell, or 3.8 a nm²", "abbreviations": {"Cp": "cyclopentadienyl, C5H5"}, "face": "θ-CuAl₂(001)", "about": "Part of a network of reactions for the thermal atomic layer deposition of CuAl2 on itself. The slab was cut from the crystal at rev-vdW-DF2's lattice (a = 6.044, c = 4.870 Å), and is 7.1 Å thick, with its lowest 55% of atoms held and Al outermost. In rev-vdW-DF2 it had the lowest surface energy of 29 endings of 9 low-index faces that aren't polar, each in its smallest cell, at chemical potentials midway between those of the film's equilibria with its two neighbouring solids. In rev-vdW-DF2's tests of this slab with Cl, CO and an adatom, a finer k-mesh than the energies' moved an energy of adsorption by up to 0.07 eV (5.8%), a wider cell (where the site was the same) by 0.02 eV (1.8%), and more held layers by 0.10 eV (8.0%), where the percentages are of those energies' mean size. The film is taken to be this form of the crystal, though it may grow in another, or be amorphous.", "method": "Plane-wave PAW DFT in our DFT code. rev-vdW-DF2 made the structures and vibrations, from starts that learned potentials proposed, and r²SCAN+rVV10, optB88-vdW and RPBE are single points on those structures. optB88-vdW is close kin to rev-vdW-DF2, so their agreement shows little. RPBE has no dispersion, so it binds large fragments too weakly, to the slab and to each other. A star marks what is adsorbed. Energies are electronic, with no zero-point energy unless they say so. PET-MAD ran with D3 dispersion. The slab is Al80Cu30, with its lowest 60 atoms held, in a cell of 1.83 nm² by 27.5 Å, with a dipole correction. Its k-mesh is 2×2 shifted for structures and 3×3 for energies, which are extrapolated from a Gaussian smearing of 0.2 eV. Each energy had a search for lower electronic states. rev-vdW-DF2's also tested for a magnet, and the other methods have spin only where it found one. In a bond or a structure the slab's atoms are marked (s) and the layer's (l), and z is from the slab's highest atom under the layer alone. Atoms count as bonded within 1.22 times the sum of their covalent radii plus 0.1 Å, and hollows of different stacking aren't told apart. Wavenumbers are with the slab held still, so by the reduced mass the stretch of a bond to one of its atoms is too low, by up to about half where that atom is much the lighter. The layer is held still too, so the stretch of a heavy atom's bond to one of its light atoms can be several times too low. The layer's copies are spectators, and whatever the equation names is added to them. Every structure has that same count, which stay whole on the slab but are arranged anew, and its energy is taken against the layer alone, as its own search arranged it, which needn't be the lowest way. What is added can squeeze the spectators into the rest of a small cell, which can cost more than on a wide face at this coverage. Only a metal atom that is added, bare or in a complex, may bond to spectators, and not if one of its ligands is their like. Any other bond to one counts as another species, and so as another step. Whether such a layer would form, or last at a process's temperature, isn't tested here. Each reactant and product is at its lowest found, in a cell of its own with the whole layer. But Al(CH3)3* was sought by landing the free molecule, so a lower form may lie behind a barrier. A path may pass through such a form, and the values still count from the given one.", "the_layer_alone_in_rev-vdW-DF2": {"copies_by_their_bonds": {"C to 1 Al (×3)": 3, "C to 1 Al (×2)": 2, "C to 1 Al": 2}, "it_rebuilds_the_face": "It moves atoms of the slab by up to about 0.9 Å."}, "search": "The learned potential PET-MAD began 18 scans and 40 guesses with the bonds half made, tried tops in 96 further arrangements of the spectators, and refined the lowest. Another search began from a low pose of Al(CH3)3* that DFT had relaxed, and DFT also tried pulling that apart. DFT tried only the lowest few paths, and a lower one may exist. Moves between sites, of the spectators too, are taken to be faster than the step.", "known_errors": ["Against 15 barriers of small molecules on Ru, Rh, Ir and NiAl, derived from measurements (three are those of functionals that match molecular beams, one of them RPBE), the mean absolute error was 0.41 eV (46% of the mean size) in rev-vdW-DF2, 0.50 (55%) in r²SCAN+rVV10, 0.35 (39%) in optB88-vdW and 0.16 (18%) in RPBE. On average rev-vdW-DF2 put the 7 from the gas 0.56 eV (77%) too low, the 5 splittings on the surface 0.29 eV (31%) too low and the 3 recombinations 0.28 eV (22%) too high. In rev-vdW-DF2, 29 differences between them of over 0.2 eV (0.87 on average) were 58% off, and 86% had the right sign. So rev-vdW-DF2 missed our pass mark (0.2 eV and 25%, with differences under 50% off and 85% right in sign). RPBE met it. Trends between faces are barely tested. No measured case had a halogen, a precursor or a large ligand, or was on Mo or a silicide.", "In all 26 whole reactions that were checked against tabulated enthalpies (of metal halides, carbonyls and RuO₄), all four methods put the way from the gaseous precursor to the film too far uphill, by a mean 1.6 to 1.9 eV a molecule (47% to 57% of the mean size). Their spread doesn't show this error, and how it's shared among the steps is unknown.", "That check is of clean faces. Among spectators only two values were checked, water's binding among O on Ru and CO's barrier to burning among O on Rh (with 0.44 of a layer, against the measured 0.5), and the mean absolute error was 0.18 eV (20% of the mean size) in rev-vdW-DF2, 0.33 (37%) in r²SCAN+rVV10, 0.18 (21%) in optB88-vdW and 0.27 (30%) in RPBE. These are too few for a pass.", "A lower arrangement may exist. A fragment that is no step's reactant has seldom had such a start.", "Of 161 random states and tops on covered faces, a search twice as long from another seed found one lower by over 0.1 eV for 29 (18%), by 1.12 eV at most, and only a higher one for 25. It found one for 1 of the 2 that had none.", "In 14 random cases with no spin in the narrower cells, VASP's r²SCAN+rVV10 gave the saddles' heights over their two ends within 0.008 eV of this program's on average (1.0% of their mean size), and 0.04 eV at worst."], "outcome": "The top is a saddle that was converged on DFT's forces, with a negative curvature along its mode. DFT relaxations from its two sides gave the structures before and after it. Those could stop at 0.05 eV/Å, so either may be a shelf and no true minimum.", "top_above_the_reactants_eV": {"covered": {"r²SCAN+rVV10": 1.55, "optB88-vdW": 1.66, "RPBE": 2.23}, "clean": {"rev-vdW-DF2": 0.16, "r²SCAN+rVV10": 0.1, "optB88-vdW": 0.23, "RPBE": 0.29}}, "top_above_the_free_molecule_eV": {"covered": {"r²SCAN+rVV10": 0.62, "optB88-vdW": 0.68, "RPBE": 2.24, "signs": "agree"}, "clean": {"rev-vdW-DF2": -0.82, "r²SCAN+rVV10": -1.03, "optB88-vdW": -0.8, "RPBE": 0.08}}, "top_above_the_products_eV": {"covered": {"r²SCAN+rVV10": 0.4, "RPBE": 0.71}, "clean": {"rev-vdW-DF2": 0.23, "r²SCAN+rVV10": 0.16, "optB88-vdW": 0.25, "RPBE": 0.38}}, "reaction_energy_eV": {"covered": {"rev-vdW-DF2": 1.03, "r²SCAN+rVV10": 1.15, "optB88-vdW": 1.1, "RPBE": 1.51, "range": "0.48 eV, 40% of their mean size (0.12 eV without RPBE)", "signs": "agree"}, "clean": {"rev-vdW-DF2": -0.06, "r²SCAN+rVV10": -0.05, "optB88-vdW": -0.02, "RPBE": -0.09}}, "rise_of_the_top_from_the_clean_face_eV": {"r²SCAN+rVV10": 1.65, "optB88-vdW": 1.48, "RPBE": 2.16, "signs": "agree"}, "rates": {"about": "By transition-state theory, at kT/h over the highest in free energy of the top and the two sides, with no tunnelling, diffusion or count of equivalent paths. Where two fragments meet, a constant is per site, and is to be multiplied by both coverages. The adsorbate's atoms vibrate harmonically on a rigid slab, with imaginary modes and those under 50 cm⁻¹ raised to that, which understates the entropy of what is loosely bound. They leave out the layer's own vibrations and the entropy of its arrangements.", "°C": [200, 300, 400], "forward": {"rev-vdW-DF2_zero_point_change_to_the_top_eV": 0.01, "rev-vdW-DF2_prefactor_over_the_top_at_300_°C_per_s": "2.9e+11", "log10_rate_constant_per_s": {"rev-vdW-DF2": [-5.6, -2.6, -0.5], "r²SCAN+rVV10": [-5.1, -2.2, -0.2], "optB88-vdW": [-6.3, -3.2, -1.0], "RPBE": [-12.3, -8.2, -5.3], "range": [7.2, 6.0, 5.1], "range_without_RPBE": [1.2, 1.0, 0.8]}}, "backward": {"rev-vdW-DF2_zero_point_change_to_the_top_eV": -0.03, "rev-vdW-DF2_prefactor_over_the_top_at_300_°C_per_s": "2.0e+13", "log10_rate_constant_per_s": {"rev-vdW-DF2": [7.5, 8.5, 9.3], "r²SCAN+rVV10": [9.3, 10.0, 10.5], "optB88-vdW": [7.5, 8.6, 9.3], "RPBE": [5.9, 7.3, 8.2], "range": [3.4, 2.7, 2.3], "range_without_RPBE": [1.8, 1.5, 1.2]}}, "from_the_gas": {"about": "Of an ideal gas that is trapped at every collision, and then either leaves or takes this step, on 15 sites a nm². It assumes a free way to where the path begins, which may be a ready hole in the layer, so the real chance may be orders of magnitude lower.", "collisions_per_site_and_s_at_10_Pa": [9500.0, 8600.0, 8000.0], "log10_chance_per_collision_if_the_way_in_is_free": {"rev-vdW-DF2": [-14.8, -13.2, -12.0], "r²SCAN+rVV10": [-13.2, -11.9, -10.9], "optB88-vdW": [-13.9, -12.4, -11.4], "RPBE": [-30.5, -26.1, -23.0], "range_without_RPBE": [1.3, 1.1]}}}, "in_rev-vdW-DF2": {"apart": {"Al(CH3)3*": "it lies clear of the slab; Al to a spectator's C", "Al(CH3)2*": "Al to 1 Al; Al to a spectator's C", "CH3*": "C to 1 Al"}, "along_the_path": {"before": {"eV_against_the_top_on_the_structures_mesh": -1.06, "parting_Al1–C10_Å": 2.0, "bonded": "it lies clear of the slab; Al to a spectator's C"}, "top": {"eV_against_the_top_on_the_structures_mesh": 0.0, "parting_Al1–C10_Å": 2.3, "bonded": "C to 1 Al; Al to a spectator's C"}, "after": {"eV_against_the_top_on_the_structures_mesh": -0.48, "parting_Al1–C10_Å": 4.0, "bonded": "C to 1 Al; Al to a spectator's C"}}, "at_the_top": {"bonds_to_the_slab_Å": {"C10–Al(s)": [2.27]}, "own_bonds_Å": {"Al1–C2": 1.97, "Al1–C6": 1.97, "Al1–C10": 2.3}, "bader_charge_e": 0.04, "bader_charges_e": {"Al1": 2.24, "C2": -0.71, "C6": -0.71, "C10": -0.84}, "work_function_eV": {"the_layer_alone": 4.17, "with_it": 4.18}, "wavenumbers_cm-1": "420i 66 88 104 131 135 151 163 204 209 239 299 380 455 562 581 604 666 673 699 796 810 1180 1193 1293 1342 1396 1403 1406 1410 2922 2923 2958 2981 2987 2996 3017 3136 3143", "to_the_nearest_spectators_Å": ["Al1–C(l) 2.21", "H11–H(l) 2.08", "H11–H(l) 2.74"]}}, "notes": ["Al(CH3)3* is bound differently on the clean face (Al to 2 Al; C to 1 Al), so the two faces' values are of unlike states.", "Some of the clean face's values are from a cell of another width.", "The two faces' tops are bound in unlike ways, so their difference includes a change of path."], "doubts": ["Some of these results are doubtful; see the notes after them."], "notes_on_the_results": {"doubts": ["Al(CH3)3*, with the layer, moves an atom of the slab by about 0.88 Å, so it doesn't simply lie on the face as that was cut.", "Al(CH3)2*, with the layer, moves an atom of the slab by about 0.77 Å, so it doesn't simply lie on the face as that was cut.", "In rev-vdW-DF2 3 of 4 starts of Al(CH3)2* didn't stay as they were. The lowest of those bonded to a spectator, or changed or pushed off one, 1.03 eV below the given state, which may be short-lived.", "CH3*, with the layer, moves an atom of the slab by about 0.93 Å, so it doesn't simply lie on the face as that was cut.", "The top, with the layer, moves an atom of the slab by about 0.96 Å, so it doesn't simply lie on the face as that was cut."]}, "run_times": ["a search for a fragment's layers with the learned potential PET-MAD (260 atoms): 10,960 s on 16 vCPUs (AMD EPYC).", "anneals by molecular dynamics, and relaxations with a learned potential, and not DFT (180 atoms): 95 s on one shared H100.", "relaxations with a learned potential, and not DFT (180 atoms): 2 s on one shared H100.", "rev-vdW-DF2 relaxation of a slab in our DFT code, 5 runs (180 atoms): 311 to 1,362 s each on 16 vCPUs (AMD EPYC, Intel Xeon).", "rev-vdW-DF2 single point on a slab in our DFT code, with a search for lower electronic states, 4 runs (180 to 193 atoms): 63 to 952 s each on 16 vCPUs (AMD EPYC, Intel Xeon).", "a search for a fragment's poses with the learned potential PET-MAD (123 atoms): 1,104 s on 16 vCPUs (AMD EPYC).", "a search for a step's saddles with the learned potential PET-MAD, 3 runs (123 to 193 atoms): 968 to 6,143 s each on 16 vCPUs (AMD EPYC, Intel Xeon).", "a search for a fragment's poses among spectators with the learned potential PET-MAD (193 atoms): 7,181 s on 16 vCPUs (Intel Xeon).", "rev-vdW-DF2 search for a saddle and its ends in our DFT code, with the learned potential PET-MAD choosing the steps, 3 runs (193 atoms): 3,037 to 5,316 s each on 16 vCPUs (Intel Xeon).", "r²SCAN+rVV10 single point on a slab in our DFT code, with a search for lower electronic states, 2 runs (180 to 193 atoms): 354 to 625 s each on 16 vCPUs (AMD EPYC, Intel Xeon).", "optB88-vdW single point on a slab in our DFT code, with a search for lower electronic states, 2 runs (180 to 193 atoms): 135 to 202 s each on 16 vCPUs (AMD EPYC, Intel Xeon).", "RPBE single point on a slab in our DFT code, with a search for lower electronic states, 2 runs (180 to 193 atoms): 119 to 250 s each on 16 vCPUs (AMD EPYC, Intel Xeon).", "rev-vdW-DF2 force constants of an adsorbate by finite differences in our DFT code, 3 runs (193 atoms): 847 to 1,338 s each on 16 vCPUs (Intel Xeon)."]}